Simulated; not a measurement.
{"formula": "KCu4AsS4", "space_group": "P2_1", "property": "relaxed structure and ground state", "method": {"name": "r²SCAN", "program": "dft", "in_general": "The crystal is relaxed with density functional theory in a plane-wave PAW code, using r²SCAN, a meta-GGA functional, with spin. DFT starts from a learned potential's guess (PET-MAD or PET-OMat) where that lies near the starting structure, and from the starting structure too where the guess goes far. A few collinear magnetic orders are tried wherever a moment survives, and the relaxation keeps the starting symmetry unless such an order lowers it. All this is at 0 K, for perfectly ordered crystals, without zero-point energy, spin–orbit coupling, a Hubbard U or long-range dispersion forces."}, "values": {"volume_Å3_per_atom": 19.36, "density_g_per_cm3": 4.26, "formation_energy_eV_per_atom": -0.469, "cohesive_energy_eV_per_atom": 3.58, "band_gap_eV": 1.43, "least_direct_gap_eV": 1.47, "magnetic_order": "none"}, "structure": {"cell": {"a": 6.498, "b": 6.388, "c": 9.571, "beta": 102.97}, "sites": [["K", "2a", 0.1749, 0, 0.1363], ["Cu", "2a", 0.1347, 0.4907, 0.3889], ["Cu", "2a", 0.2065, 0.143, 0.5462], ["Cu", "2a", 0.4242, 0.1156, 0.8739], ["Cu", "2a", 0.48, 0.8543, 0.514], ["As", "2a", 0.3014, 0.6392, 0.7474], ["S", "2a", 0.0375, 0.4421, 0.6017], ["S", "2a", 0.1138, 0.9059, 0.8082], ["S", "2a", 0.3438, 0.4379, 0.9481], ["S", "2a", 0.4391, 0.622, 0.341]], "relaxed_in": "r²SCAN", "starting_structure": "a measured one from the Crystallography Open Database", "before_relaxation": {"space_group": "P2_1", "cell": {"a": 6.616, "b": 6.387, "c": 9.557, "beta": 103.38}, "sites": [["K", "2a", 0.1787, 0, 0.1367], ["Cu", "2a", 0.1379, 0.4965, 0.3891], ["Cu", "2a", 0.2065, 0.1414, 0.5634], ["Cu", "2a", 0.426, 0.1211, 0.8755], ["Cu", "2a", 0.4773, 0.8515, 0.5144], ["As", "2a", 0.2947, 0.6365, 0.7478], ["S", "2a", 0.035, 0.4436, 0.6034], ["S", "2a", 0.1169, 0.9042, 0.8069], ["S", "2a", 0.3341, 0.4398, 0.9491], ["S", "2a", 0.4385, 0.6191, 0.3415]]}}, "measured": ["Measured at an unlisted temperature: a = 6.616 Å, b = 6.387 Å, c = 9.557 Å and β = 103.38° (Yao et al., Journal of Solid State Chemistry, 2012; COD 1562758). The relaxed volume is 1.5% smaller. In the measured cell, the relaxed fractional coordinates put every atom within 0.17 Å of its measured place."], "notes_on_the_results": {"notes": ["Relaxed KCu₄AsS₄: space group P2_1, 20 atoms in the primitive cell, 19.36 Å³ per atom, 4.26 g/cm³", "Neighbours: K has 7 S at 3.13 to 3.63 Å, 2 Cu at 3.36 and 3.60 Å and 2 As at 3.45 and 3.63 Å [2 more S at 4.27 to 4.32 Å]. Cu1 has 4 S (3 at 2.26 to 2.29 and 1 at 3.10 Å) and 3 Cu (2 at 2.62 and 1 at 2.66 Å) [CuS₄, with angles of 86 to 131°; 1 more S at 3.69 Å]. Cu2 has 4 S (1 at 2.27, 2 at 2.32 and 1 at 3.10 Å) and 4 Cu at 2.61 to 2.66 Å. Cu3 has 4 S at 2.28 to 2.42 Å [CuS₄ tetrahedron, angles 104 to 114°]. Cu4 has 2 S at 2.19 and 2.20 Å (168° apart), 3 Cu (1 at 2.61, 1 at 2.62 and 1 at 2.63 Å) and 1 As at 3.06 Å [1 more As at 3.63 Å]. As has 3 S (1 at 2.25, 1 at 2.28 and 1 at 2.32 Å), 2 Cu at 3.06 and 3.31 Å and 1 K at 3.45 Å. S1 has 4 Cu (3 at 2.27 to 2.32 and 1 at 3.10 Å), 1 As at 2.32 Å and 1 K at 3.14 Å. S2 has 1 As at 2.25 Å, 3 Cu (1 at 2.26, 1 at 2.39 and 1 at 3.10 Å) and 2 K at 3.13 and 3.31 Å. S3 has 2 Cu at 2.28 and 2.30 Å, 1 As at 2.28 Å and 3 K (1 at 3.31, 1 at 3.42 and 1 at 3.63 Å). S4 has 5 Cu at 2.19 to 2.42 Å and 1 K at 3.33 Å.", "DFT ends in this structure both from the starting structure and from a learned potential's guess.", "Formation energy: −0.469 eV per atom, from bcc K (space group Im-3m), fcc Cu (space group Fm-3m), black As (space group Cmce, not its usual form) and orthorhombic S₈ (space group Fddd).", "Magnetism: no moments survive from a start with parallel spins.", "Band gap (r²SCAN): 1.43 eV, indirect, from a point near k = (0.15, 0, −0.1) to the zone-boundary point k = (0, 0, 0.5). The least direct gap is 1.47 eV, at a point near k = (0.2, 0, −0.17). Here k is in the reciprocal axes of the conventional cell."]}, "run_times": {"this_calculation": ["r²SCAN single point, 2 runs (20 atoms, 24 k-points, spin-polarised): 46 s each on 4 vCPUs (Intel Xeon).", "r²SCAN single point (20 atoms, 96 k-points): 12 s on 16 vCPUs (AMD EPYC).", "r²SCAN relaxation, 2 runs (20 atoms): 12 s (18 k-points, 6 steps) and 37 s (24 k-points, 7 steps) on 16 vCPUs (Intel Xeon).", "r²SCAN single point with band energies, 2 runs (20 atoms, 24 k-points): 28 s (bands at 76 k-points) and 28 s (bands at 22 k-points) on 16 vCPUs (Intel Xeon).", "r²SCAN single point with band energies (20 atoms, 24 k-points, bands at 11 k-points): 31 s on 4 vCPUs (Intel Xeon).", "Together these used 39 vCPU-minutes."]}}